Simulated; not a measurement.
{"material": "amorphous SiO₂/largely crystalline HfO₂ with an oxide layer of 75% Ti and 25% Ta", "family": "dipole layers between amorphous silica and largely crystalline hafnia", "design": {"dopant": "Ti", "codopant": "Ta", "share": 25}, "added_cations_1e14_per_cm2": {"Ta": 1.81, "Ti": 5.44}, "method": "Learned potentials made this structure. NEP89 quenched the two films, and PET-MAD relaxed them, and then, with every mass set to 25 u, melted the middle of the stack at 5000 K, held it at 3200 K for 4.5 ps, cooled it to 1400 K in 9 ps and then to 100 K, and relaxed it. r²SCAN at 500 eV (PAW, Γ point, dipole correction) then relaxed it for up to 12 steps, towards 0.12 eV/Å. Atoms tagged 0 stayed where the potentials put them, and those tagged 2 moved as one body. The undoped stacks' and crystalline oxides' values were calculated beforehand in the DFT code, with the same PAW files. A threshold shift is the vacuum step of a blank, which is the same stack with a layer of HfO₂, less this stack's.", "check_against_measurements": "This method missed its check: for six elements, differences between mean shifts were 0.32 V off, where 0.25 was allowed and predicting no change gives 0.44. That supports a large change's direction, and not its size. The other quantities are unchecked. Measured with Ti alone, in other stacks: about +0.25 V for 1 nm of its oxide (Maeng et al., Applied Physics Letters 96, 082905, 2010).", "limits": "There is no silicon channel, gate metal or fixed charge, and the layer was put at the interface by hand. The potentials have no explicit long-range electrostatics. PET-MAD's energies favour large dipoles more than r²SCAN's do, so it probably exaggerates differences between layers. The slab's free faces can set its gap. The melt's height is fixed by an assumed volume for each oxide, which the added thickness mostly repeats.", "note": "This is one small glass. Its step scatters from glass to glass by 0.6 to 1.2 V, depending on the layer, so only the mean of many is a prediction. A state's shares are as the DFT code divides it among the atoms, and another division would give other shares.", "zero_of_the_shifts": "The blank only adds HfO₂ to HfO₂, which should shift nothing, yet its vacuum step lies 0.26 ± 0.05 V from that of the stack with no layer, for an unknown cause. So the zero of these shifts is unsure by about that much, and those from the blank were mostly more negative than the measured ones.", "threshold_shift_of_all_cells_V": {"mean": -0.002, "standard_error": 0.066, "cells": 128, "mean_from_the_stack_with_no_layer": 0.263}, "r2SCAN": {"vacuum_step_hafnia_less_silica_eV": -1.919, "slab_gap_eV": 2.779, "highest_filled_state_shares": {"O": 0.95, "Si": 0.05, "Hf": 0.0, "Ti": 0.0, "Ta": 0.0}, "lowest_empty_state_shares": {"O": 0.21, "Si": 0.0, "Hf": 0.05, "Ti": 0.74, "Ta": 0.0}, "threshold_shift_V": 0.224, "largest_force_left_eV_per_angstrom": 0.074, "dopants": {"Ta": {"effective_coordination_number": 4.67, "oxygen_bond_angstrom": 1.913, "share_of_its_oxygens_on_Si": 0.2, "share_of_its_oxygens_on_Hf": 0.6}, "Ti": {"effective_coordination_number": 4.36, "oxygen_bond_angstrom": 1.862, "share_of_its_oxygens_on_Si": 0.33, "share_of_its_oxygens_on_Hf": 0.54}}, "Si_O_Si_bridges": 43, "oxygens_on_one_Si": 10, "O_O_bonds": 0}, "structure_from_the_learned_potentials": {"cell_angstrom": [10.5, 10.5, 29.0], "elements": "O O O O O Si Si O O O O O O O Si O O Si O O O Si Si Si Si O O Si O O O Si O Si O O O O O O O Si O O O Si O Si O O Si Si O O Si O Si O O Si Si O O O Si O Si O O Si O Si O O O O Hf Hf O Hf Hf O O O O O O O O Hf O O Hf Hf O Hf O Hf Hf O O O Hf O Hf Hf O Hf O Hf O O O O Hf O Hf Hf O Hf O Hf O Hf O O O O O O O O O O O O O O O Hf Hf Hf O O O O O O O Ti O O O O O Ti Ti O O O Ta O O Ta Ti Ti O Ti O", "tags": "0001000011000001111000010111010011111001001001101011111011010011100111102112122122111112222121222111112112221121221212221112111222121122212121121111111111111111111111111", "positions_angstrom": [[8.595, 2.858, 5.127], [7.49, 2.323, 7.437], [4.572, 2.184, 7.722], [0.326, 7.895, 18.284], [8.938, 7.068, 8.378], [7.246, 3.088, 6.028], [4.482, 1.883, 6.132], [7.182, 4.684, 6.311], [9.237, 0.214, 12.514], [2.954, 1.318, 9.241], [0.291, 10.341, 7.792], [3.583, 8.041, 5.675], [9.866, 8.601, 6.085], [5.073, 6.066, 6.239], [10.054, 2.414, 5.729], [6.512, 4.247, 11.278], [9.91, 3.174, 14.214], [3.927, 2.654, 9.149], [3.606, 4.261, 9.203], [5.875, 2.416, 5.448], [7.478, 7.368, 6.277], [3.532, 6.531, 6.279], [8.811, 2.454, 8.359], [2.127, 0.056, 11.846], [6.568, 6.095, 6.814], [8.503, 3.664, 9.377], [1.084, 1.27, 12.084], [2.422, 5.504, 11.654], [2.935, 6.519, 7.8], [2.424, 7.634, 14.806], [10.207, 0.818, 5.391], [3.209, 9.513, 6.263], [2.003, 6.919, 12.296], [8.682, 9.642, 11.486], [0.036, 7.828, 13.918], [8.563, 8.189, 12.227], [9.07, 1.168, 9.267], [2.65, 5.409, 5.465], [6.499, 6.269, 8.435], [4.728, 2.647, 10.574], [4.184, 0.282, 5.887], [2.167, 3.931, 6.006], [1.658, 5.592, 10.144], [8.343, 9.506, 7.904], [10.048, 2.59, 7.339], [7.653, 6.854, 9.403], [4.673, 3.504, 13.149], [9.527, 10.202, 8.801], [7.387, 3.87, 14.092], [0.786, 3.398, 5.303], [1.577, 7.939, 13.476], [9.023, 7.436, 13.583], [9.682, 9.398, 10.198], [2.252, 9.75, 10.415], [8.877, 4.211, 13.504], [2.064, 4.099, 7.641], [3.311, 10.208, 9.26], [8.269, 1.148, 14.728], [1.741, 9.798, 5.667], [8.032, 4.344, 10.761], [8.673, 8.107, 7.109], [3.147, 9.31, 7.865], [8.977, 3.765, 11.937], [3.572, 0.702, 12.177], [5.995, 9.279, 10.68], [3.262, 2.797, 5.602], [2.335, 5.307, 8.712], [6.78, 8.024, 10.054], [4.866, 9.912, 9.694], [4.962, 3.921, 11.583], [7.263, 10.258, 10.961], [0.245, 10.005, 6.201], [3.984, 2.733, 23.806], [5.024, 2.668, 20.086], [10.419, 6.343, 20.257], [1.542, 2.732, 23.867], [1.166, 9.815, 18.14], [2.691, 4.481, 23.441], [9.192, 7.981, 21.852], [9.567, 1.702, 16.23], [0.103, 6.231, 22.342], [9.232, 9.736, 23.803], [5.044, 6.125, 20.222], [7.902, 9.62, 20.101], [5.142, 7.465, 15.641], [10.427, 9.792, 20.147], [2.626, 9.569, 19.529], [9.232, 2.736, 23.805], [6.79, 2.733, 23.86], [2.69, 0.981, 23.44], [6.471, 0.984, 22.042], [7.427, 4.03, 18.951], [7.937, 4.483, 23.434], [3.714, 4.407, 19.765], [1.542, 9.73, 23.865], [0.105, 2.733, 22.336], [9.194, 0.99, 21.849], [9.052, 0.804, 19.758], [3.544, 1.054, 19.761], [2.861, 7.131, 17.768], [10.108, 2.712, 19.956], [8.035, 7.978, 14.76], [2.691, 7.98, 23.442], [4.273, 10.249, 14.824], [6.441, 9.781, 18.65], [5.353, 6.234, 22.332], [6.467, 4.484, 22.043], [7.938, 7.982, 23.434], [4.714, 0.922, 18.088], [3.512, 0.873, 16.226], [3.944, 0.984, 21.855], [6.091, 1.227, 13.362], [6.791, 6.234, 23.858], [3.984, 9.736, 23.812], [6.125, 2.645, 17.988], [3.942, 7.987, 21.856], [9.167, 8.036, 19.619], [7.94, 0.984, 23.432], [1.219, 0.982, 22.051], [0.106, 9.731, 22.336], [5.48, 7.86, 18.408], [9.114, 4.666, 19.774], [2.297, 9.839, 16.603], [5.353, 2.733, 22.334], [2.058, 1.314, 18.262], [5.016, 4.426, 18.144], [9.878, 0.479, 17.864], [1.217, 4.484, 22.055], [1.544, 6.231, 23.873], [3.987, 6.234, 23.809], [7.942, 6.382, 19.83], [6.792, 9.734, 23.86], [2.514, 6.275, 20.088], [9.01, 5.814, 13.567], [9.188, 4.489, 21.85], [3.94, 4.487, 21.852], [9.232, 6.232, 23.814], [7.278, 1.204, 18.894], [1.219, 7.978, 22.054], [3.848, 7.898, 19.654], [5.353, 9.734, 22.337], [6.4, 5.882, 18.622], [5.039, 9.748, 20.194], [6.469, 7.984, 22.044], [10.459, 4.853, 18.352], [0.275, 0.728, 14.91], [2.315, 4.522, 18.25], [0.473, 2.873, 16.907], [8.264, 5.924, 10.548], [1.284, 6.226, 18.717], [2.727, 2.293, 15.064], [1.829, 9.427, 12.96], [7.136, 6.165, 16.838], [2.456, 2.814, 20.12], [2.005, 4.342, 12.727], [1.149, 3.1, 18.523], [3.125, 3.767, 14.125], [3.382, 5.121, 15.326], [5.328, 8.983, 12.131], [4.035, 5.292, 11.456], [6.893, 7.965, 16.236], [5.291, 2.277, 16.049], [7.722, 2.626, 16.646], [6.772, 2.244, 14.796], [3.485, 6.828, 15.968], [4.85, 10.443, 13.161], [6.41, 9.776, 16.623], [10.272, 1.401, 13.375], [7.995, 8.391, 17.938]]}, "structure_after_r2SCAN": {"cell_angstrom": [10.5, 10.5, 29.0], "elements": "O O O O O Si Si O O O O O O O Si O O Si O O O Si Si Si Si O O Si O O O Si O Si O O O O O O O Si O O O Si O Si O O Si Si O O Si O Si O O Si Si O O O Si O Si O O Si O Si O O O O Hf Hf O Hf Hf O O O O O O O O Hf O O Hf Hf O Hf O Hf Hf O O O Hf O Hf Hf O Hf O Hf O O O O Hf O Hf Hf O Hf O Hf O Hf O O O O O O O O O O O O O O O Hf Hf Hf O O O O O O O Ti O O O O O Ti Ti O O O Ta O O Ta Ti Ti O Ti O", "tags": "0001000011000001111000010111010011111001001001101011111011010011100111102112122122111112222121222111112112221121221212221112111222121122212121121111111111111111111111111", "positions_angstrom": [[8.595, 2.858, 5.127], [7.49, 2.323, 7.437], [4.572, 2.184, 7.722], [0.724, 7.919, 18.291], [8.938, 7.068, 8.378], [7.246, 3.088, 6.028], [4.482, 1.883, 6.132], [7.182, 4.684, 6.311], [9.42, 0.218, 12.472], [3.036, 1.295, 9.3], [0.291, 10.341, 7.792], [3.583, 8.041, 5.675], [9.866, 8.601, 6.085], [5.073, 6.066, 6.239], [10.054, 2.414, 5.729], [6.678, 4.204, 11.333], [10.177, 3.204, 14.186], [3.974, 2.652, 9.163], [3.578, 4.232, 9.223], [5.875, 2.416, 5.448], [7.478, 7.368, 6.277], [3.532, 6.531, 6.279], [8.811, 2.454, 8.359], [2.366, 0.092, 11.865], [6.568, 6.095, 6.814], [8.577, 3.679, 9.369], [1.284, 1.282, 12.041], [2.612, 5.559, 11.64], [2.935, 6.519, 7.8], [2.71, 7.682, 14.814], [10.207, 0.818, 5.391], [3.209, 9.513, 6.263], [2.303, 7.0, 12.286], [8.82, 9.629, 11.489], [0.321, 7.863, 13.889], [8.765, 8.182, 12.242], [9.053, 1.163, 9.266], [2.65, 5.409, 5.465], [6.499, 6.269, 8.435], [4.87, 2.683, 10.529], [4.184, 0.282, 5.887], [2.167, 3.931, 6.006], [1.753, 5.646, 10.181], [8.343, 9.506, 7.904], [10.048, 2.59, 7.339], [7.674, 6.827, 9.403], [4.824, 3.538, 13.131], [9.527, 10.202, 8.801], [7.656, 3.902, 14.093], [0.786, 3.398, 5.303], [1.868, 7.995, 13.477], [9.308, 7.459, 13.579], [9.765, 9.386, 10.169], [2.442, 9.716, 10.478], [9.14, 4.244, 13.487], [2.064, 4.099, 7.641], [3.414, 10.187, 9.259], [8.563, 1.156, 14.723], [1.741, 9.798, 5.667], [8.17, 4.345, 10.772], [8.673, 8.107, 7.109], [3.147, 9.31, 7.865], [9.186, 3.808, 11.915], [3.788, 0.796, 12.193], [6.09, 9.28, 10.678], [3.262, 2.797, 5.602], [2.335, 5.307, 8.712], [6.842, 7.99, 10.101], [4.989, 9.898, 9.646], [5.112, 3.93, 11.56], [7.38, 10.225, 10.992], [0.245, 10.005, 6.201], [4.398, 2.756, 23.796], [5.431, 2.694, 20.088], [10.835, 6.357, 20.251], [1.956, 2.755, 23.856], [1.548, 9.844, 18.12], [3.105, 4.505, 23.43], [9.605, 8.004, 21.842], [9.911, 1.718, 16.203], [0.517, 6.254, 22.332], [9.646, 9.76, 23.792], [5.454, 6.158, 20.211], [8.323, 9.649, 20.103], [5.468, 7.539, 15.606], [10.842, 9.828, 20.136], [3.031, 9.595, 19.504], [9.645, 2.759, 23.794], [7.204, 2.757, 23.849], [3.104, 1.005, 23.43], [6.885, 1.007, 22.031], [7.837, 4.063, 18.942], [8.351, 4.506, 23.423], [4.117, 4.44, 19.755], [1.956, 9.753, 23.855], [0.519, 2.756, 22.326], [9.608, 1.013, 21.838], [9.466, 0.83, 19.744], [3.943, 1.066, 19.758], [3.254, 7.174, 17.761], [10.518, 2.734, 19.951], [8.362, 8.011, 14.783], [3.104, 8.004, 23.432], [4.628, 10.338, 14.844], [6.858, 9.809, 18.66], [5.767, 6.257, 22.322], [6.881, 4.507, 22.032], [8.352, 8.006, 23.424], [5.101, 0.942, 18.093], [3.859, 0.949, 16.236], [4.357, 1.007, 21.844], [6.371, 1.327, 13.316], [7.205, 6.257, 23.847], [4.398, 9.759, 23.801], [6.521, 2.668, 17.999], [4.356, 8.011, 21.845], [9.567, 8.057, 19.61], [8.354, 1.007, 23.421], [1.633, 1.006, 22.04], [0.52, 9.754, 22.325], [5.865, 7.893, 18.377], [9.52, 4.683, 19.763], [2.657, 9.895, 16.582], [5.767, 2.756, 22.323], [2.44, 1.333, 18.275], [5.42, 4.454, 18.153], [10.248, 0.482, 17.834], [1.631, 4.507, 22.044], [1.958, 6.254, 23.862], [4.4, 6.257, 23.798], [8.36, 6.395, 19.826], [7.206, 9.758, 23.85], [2.924, 6.311, 20.081], [9.302, 5.839, 13.569], [9.602, 4.513, 21.839], [4.354, 4.511, 21.842], [9.646, 6.256, 23.803], [7.684, 1.234, 18.906], [1.633, 8.001, 22.043], [4.248, 7.93, 19.631], [5.766, 9.758, 22.326], [6.81, 5.908, 18.619], [5.446, 9.767, 20.189], [6.883, 8.008, 22.033], [10.857, 4.89, 18.338], [0.554, 0.762, 14.843], [2.709, 4.552, 18.247], [0.833, 2.86, 16.916], [8.334, 5.926, 10.545], [1.678, 6.256, 18.713], [3.029, 2.348, 15.091], [2.118, 9.503, 13.027], [7.484, 6.19, 16.818], [2.862, 2.847, 20.105], [2.198, 4.421, 12.744], [1.546, 3.121, 18.515], [3.331, 3.842, 14.139], [3.691, 5.187, 15.33], [5.418, 9.028, 12.134], [4.213, 5.311, 11.396], [7.209, 7.996, 16.245], [5.634, 2.329, 16.081], [8.085, 2.649, 16.639], [7.08, 2.262, 14.789], [3.814, 6.889, 15.945], [5.102, 10.542, 13.147], [6.83, 9.83, 16.639], [10.477, 1.41, 13.318], [8.369, 8.381, 17.961]]}, "run_times": ["melt and quench of 2 cells with the learned potential PET-MAD, 64 runs (169 atoms): 2,321 to 8,262 s each on 4 vCPUs (AMD EPYC, Intel Xeon).", "r²SCAN relaxation, 128 runs (169 atoms): 108 to 1,834 s each on 16 vCPUs (AMD EPYC, Intel Xeon).", "HSE06 single point, 4 runs (169 atoms): 456 to 996 s each on 16 vCPUs (AMD EPYC, Intel Xeon)."]}